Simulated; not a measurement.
{"material": "amorphous BaMgO₂ on GaN", "family": "amorphous insulators on GaN and silicon carbide", "design": {"channel": "GaN", "host": "Mg", "guest": "Ba", "share": 0.5, "nitrogen": 0}, "what": "one periodic stack of amorphous BaMgO₂ and GaN(0001), with two interfaces", "formula": "Ba28Ga120Mg28H18N120O65", "method": "Quenched from the melt with the learned potential PET-MAD, and partly relaxed in r²SCAN with the channel's inner planes held. The barriers use this stack's line-up, HSE06 edges for the channel, and dielectric-dependent PBE0 edges for the vibrating glass. The channel is two mirrored halves, whose backs are capped with hydrogen and face each other across a gap.", "check_against_measurements": {"summary": "Barriers for holes were compared with 18 photoemission values from three groups, mostly of simple oxides on GaN. A change of insulator within one group's values was 0.63 eV off, against 1.03 eV for predicting no change, but among the metal oxides alone it was hardly better than predicting no change. Barriers for electrons failed the same check (1.6 eV off, no better than no change), and oxynitrides, the interface's own dipole and the other properties are unchecked.", "properties": {"barrier for holes": {"bar": "missed, with an error in a change of 0.63 eV, where 0.5 was allowed and predicting no change gives 1.03", "least_change_taken_as_resolved": "0.65 eV"}}, "failed": {"barrier for electrons": "an error in a change of 1.63 eV, against a bar of 0.50 and 1.60 for predicting no change"}}, "known_limit": "Against 12 measured cases on GaN and SiC, ten of this method's conduction edges were within about 0.8 eV, as often high as low. MgO's was about 3 eV too low, and that of an oxide of Al and Ti 1.5 eV too high. So a change in the barrier for electrons between insulators was no better than predicting none.", "caveats": ["By our own rule, a cell is partly crystallised if its cations' strongest Bragg peak is over half a perfect crystal's. Glassy ones have 0.15 to 0.4 of it, and some lie between.", "The hybrid's gaps of these glasses can miss those of real films by about 2 eV either way. Silica's is 9.9 eV against a measured 8.9 (Afanas'ev and Stesmans, 2000), and MgO's barriers on GaN are 2.3 eV for holes and 0.1 for electrons, against a measured 1.2 and 2.8 (Supardan and colleagues, 2019)."], "against_photoemission": "This very pair wasn't compared. In the check's MgO on GaN, the insulator's conduction edge over the channel's valence edge is 2.91 eV below one group's measured value, and the barrier for holes is 1.12 eV above one group's measured value. This design may miss by another amount.", "quench_ps": 13.8, "partly_crystallised": false, "strongest_bragg_peak_of_the_cations": 0.12, "barriers_ev": {"electrons": 0.88, "holes": 0.657}, "r2scan_gap_at_one_k_point_ev": 1.84, "largest_force_left_ev_angstrom": 0.195, "structure_from_learned_potential": {"lattice_angstrom": [[9.567, 5.524, 0.0], [-9.567, 5.524, 0.0], [0.0, 0.0, 52.198]], "sites_fractional": [["Ga", 0.0032, 0.5013, 0.5276], ["Ga", 0.1679, 0.8422, 0.5409], ["Ga", 0.9949, 0.0035, 0.5376], ["Ga", 0.1718, 0.3525, 0.5366], ["Ga", 0.3202, 0.6465, 0.5377], ["Ga", 0.332, 0.1722, 0.5397], ["Ga", 0.5061, 0.5003, 0.5273], ["Ga", 0.6637, 0.8275, 0.5399], ["Ga", 0.4988, 0.9959, 0.5412], ["Ga", 0.6661, 0.3292, 0.539], ["Ga", 0.8401, 0.6663, 0.5368], ["Ga", 0.8373, 0.1742, 0.5398], ["N", 0.1684, 0.6744, 0.5256], ["N", 0.3355, 0.005, 0.5269], ["N", 0.1649, 0.1761, 0.5266], ["N", 0.3411, 0.5004, 0.5217], ["N", 0.4914, 0.8215, 0.5278], ["N", 0.5011, 0.3303, 0.5248], ["N", 0.6732, 0.6681, 0.5243], ["N", 0.826, 0.0005, 0.5262], ["N", 0.6656, 0.1634, 0.5264], ["N", 0.8321, 0.496, 0.5242], ["N", 0.0032, 0.838, 0.5252], ["N", 0.0011, 0.3335, 0.5231], ["Ga", 0.1702, 0.6719, 0.4871], ["Ga", 0.3343, 0.0006, 0.4892], ["Ga", 0.1667, 0.1675, 0.4886], ["Ga", 0.332, 0.5, 0.4853], ["Ga", 0.4997, 0.8328, 0.4893], ["Ga", 0.4996, 0.3289, 0.4869], ["Ga", 0.6705, 0.6708, 0.4866], ["Ga", 0.8323, 0.0004, 0.4887], ["Ga", 0.6664, 0.1652, 0.489], ["Ga", 0.83, 0.4991, 0.4866], ["Ga", 0.0018, 0.8348, 0.4882], ["Ga", 0.9991, 0.3296, 0.4861], ["N", 0.0, 0.5, 0.4755], ["N", 0.1667, 0.8333, 0.4755], ["N", 0.0, 0.0, 0.4755], ["N", 0.1667, 0.3333, 0.4755], ["N", 0.3333, 0.6667, 0.4755], ["N", 0.3333, 0.1667, 0.4755], ["N", 0.5, 0.5, 0.4755], ["N", 0.6667, 0.8333, 0.4755], ["N", 0.5, 0.0, 0.4755], ["N", 0.6667, 0.3333, 0.4755], ["N", 0.8333, 0.6667, 0.4755], ["N", 0.8333, 0.1667, 0.4755], ["Ga", 0.0, 0.5, 0.438], ["Ga", 0.1667, 0.8333, 0.438], ["Ga", 0.0, 0.0, 0.438], ["Ga", 0.1667, 0.3333, 0.438], ["Ga", 0.3333, 0.6667, 0.438], ["Ga", 0.3333, 0.1667, 0.438], ["Ga", 0.5, 0.5, 0.438], ["Ga", 0.6667, 0.8333, 0.438], ["Ga", 0.5, 0.0, 0.438], ["Ga", 0.6667, 0.3333, 0.438], ["Ga", 0.8333, 0.6667, 0.438], ["Ga", 0.8333, 0.1667, 0.438], ["N", 0.1667, 0.6667, 0.4257], ["N", 0.3333, 1.0, 0.4257], ["N", 0.1667, 0.1667, 0.4257], ["N", 0.3333, 0.5, 0.4257], ["N", 0.5, 0.8333, 0.4257], ["N", 0.5, 0.3333, 0.4257], ["N", 0.6667, 0.6667, 0.4257], ["N", 0.8333, 1.0, 0.4257], ["N", 0.6667, 0.1667, 0.4257], ["N", 0.8333, 0.5, 0.4257], ["N", 0.0, 0.8333, 0.4257], ["N", 1.0, 0.3333, 0.4257], ["Ga", 0.1667, 0.6667, 0.3883], ["Ga", 0.3333, 1.0, 0.3883], ["Ga", 0.1667, 0.1667, 0.3883], ["Ga", 0.3333, 0.5, 0.3883], ["Ga", 0.5, 0.8333, 0.3883], ["Ga", 0.5, 0.3333, 0.3883], ["Ga", 0.6667, 0.6667, 0.3883], ["Ga", 0.8333, 1.0, 0.3883], ["Ga", 0.6667, 0.1667, 0.3883], ["Ga", 0.8333, 0.5, 0.3883], ["Ga", 0.0, 0.8333, 0.3883], ["Ga", 1.0, 0.3333, 0.3883], ["N", 0.0, 0.5, 0.376], ["N", 0.1667, 0.8333, 0.376], ["N", 0.0, 0.0, 0.376], ["N", 0.1667, 0.3333, 0.376], ["N", 0.3333, 0.6667, 0.376], ["N", 0.3333, 0.1667, 0.376], ["N", 0.5, 0.5, 0.376], ["N", 0.6667, 0.8333, 0.376], ["N", 0.5, 0.0, 0.376], ["N", 0.6667, 0.3333, 0.376], ["N", 0.8333, 0.6667, 0.376], ["N", 0.8333, 0.1667, 0.376], ["Ga", 0.0, 0.5, 0.3385], ["Ga", 0.1667, 0.8333, 0.3385], ["Ga", 0.0, 0.0, 0.3385], ["Ga", 0.1667, 0.3333, 0.3385], ["Ga", 0.3333, 0.6667, 0.3385], ["Ga", 0.3333, 0.1667, 0.3385], ["Ga", 0.5, 0.5, 0.3385], ["Ga", 0.6667, 0.8333, 0.3385], ["Ga", 0.5, 0.0, 0.3385], ["Ga", 0.6667, 0.3333, 0.3385], ["Ga", 0.8333, 0.6667, 0.3385], ["Ga", 0.8333, 0.1667, 0.3385], ["N", 0.1667, 0.6667, 0.3262], ["N", 0.3333, 1.0, 0.3262], ["N", 0.1667, 0.1667, 0.3262], ["N", 0.3333, 0.5, 0.3262], ["N", 0.5, 0.8333, 0.3262], ["N", 0.5, 0.3333, 0.3262], ["N", 0.6667, 0.6667, 0.3262], ["N", 0.8333, 1.0, 0.3262], ["N", 0.6667, 0.1667, 0.3262], ["N", 0.8333, 0.5, 0.3262], ["N", 0.0, 0.8333, 0.3262], ["N", 1.0, 0.3333, 0.3262], ["H", 0.3333, 1.0, 0.3067], ["H", 0.1667, 0.1667, 0.3067], ["H", 0.3333, 0.5, 0.3067], ["H", 0.5, 0.8333, 0.3067], ["H", 0.6667, 0.6667, 0.3067], ["H", 0.6667, 0.1667, 0.3067], ["H", 0.8333, 0.5, 0.3067], ["H", 0.0, 0.8333, 0.3067], ["H", 1.0, 0.3333, 0.3067], ["Ga", 0.9986, 0.4941, 0.9983], ["Ga", 0.1657, 0.8335, 0.9992], ["Ga", 0.9936, 0.9939, 0.9975], ["Ga", 0.1798, 0.3328, 0.999], ["Ga", 0.3367, 0.666, 0.0003], ["Ga", 0.3266, 0.1643, 0.0053], ["Ga", 0.499, 0.4971, 0.0101], ["Ga", 0.6578, 0.8258, 0.9989], ["Ga", 0.5006, 0.9984, 0.9976], ["Ga", 0.6632, 0.3318, 0.9992], ["Ga", 0.8351, 0.6692, 0.9975], ["Ga", 0.8331, 0.1631, 0.9957], ["N", 0.1651, 0.6636, 0.0114], ["N", 0.3338, 0.0002, 0.0119], ["N", 0.1577, 0.1577, 0.0129], ["N", 0.3336, 0.5002, 0.0145], ["N", 0.4982, 0.8336, 0.0127], ["N", 0.4964, 0.3275, 0.0138], ["N", 0.6685, 0.6639, 0.0126], ["N", 0.8286, 0.9954, 0.0107], ["N", 0.6693, 0.1678, 0.0108], ["N", 0.8332, 0.4996, 0.0109], ["N", 0.9982, 0.8324, 0.0117], ["N", 0.0053, 0.3294, 0.0096], ["Ga", 0.1658, 0.6658, 0.049], ["Ga", 0.3338, 0.998, 0.0498], ["Ga", 0.1634, 0.1649, 0.0503], ["Ga", 0.3302, 0.5003, 0.0514], ["Ga", 0.5002, 0.8337, 0.0495], ["Ga", 0.5009, 0.3307, 0.0518], ["Ga", 0.671, 0.6705, 0.0505], ["Ga", 0.8332, 0.0004, 0.0484], ["Ga", 0.6678, 0.1661, 0.0485], ["Ga", 0.8342, 0.5008, 0.0487], ["Ga", 0.0, 0.8339, 0.049], ["Ga", 0.9997, 0.3323, 0.0483], ["N", 0.0, 0.5, 0.062], ["N", 0.1667, 0.8333, 0.062], ["N", 0.0, 0.0, 0.062], ["N", 0.1667, 0.3333, 0.062], ["N", 0.3333, 0.6667, 0.062], ["N", 0.3333, 0.1667, 0.062], ["N", 0.5, 0.5, 0.062], ["N", 0.6667, 0.8333, 0.062], ["N", 0.5, 0.0, 0.062], ["N", 0.6667, 0.3333, 0.062], ["N", 0.8333, 0.6667, 0.062], ["N", 0.8333, 0.1667, 0.062], ["Ga", 0.0, 0.5, 0.0995], ["Ga", 0.1667, 0.8333, 0.0995], ["Ga", 0.0, 0.0, 0.0995], ["Ga", 0.1667, 0.3333, 0.0995], ["Ga", 0.3333, 0.6667, 0.0995], ["Ga", 0.3333, 0.1667, 0.0995], ["Ga", 0.5, 0.5, 0.0995], ["Ga", 0.6667, 0.8333, 0.0995], ["Ga", 0.5, 0.0, 0.0995], ["Ga", 0.6667, 0.3333, 0.0995], ["Ga", 0.8333, 0.6667, 0.0995], ["Ga", 0.8333, 0.1667, 0.0995], ["N", 0.1667, 0.6667, 0.1118], ["N", 0.3333, 1.0, 0.1118], ["N", 0.1667, 0.1667, 0.1118], ["N", 0.3333, 0.5, 0.1118], ["N", 0.5, 0.8333, 0.1118], ["N", 0.5, 0.3333, 0.1118], ["N", 0.6667, 0.6667, 0.1118], ["N", 0.8333, 1.0, 0.1118], ["N", 0.6667, 0.1667, 0.1118], ["N", 0.8333, 0.5, 0.1118], ["N", 0.0, 0.8333, 0.1118], ["N", 1.0, 0.3333, 0.1118], ["Ga", 0.1667, 0.6667, 0.1493], ["Ga", 0.3333, 1.0, 0.1493], ["Ga", 0.1667, 0.1667, 0.1493], ["Ga", 0.3333, 0.5, 0.1493], ["Ga", 0.5, 0.8333, 0.1493], ["Ga", 0.5, 0.3333, 0.1493], ["Ga", 0.6667, 0.6667, 0.1493], ["Ga", 0.8333, 1.0, 0.1493], ["Ga", 0.6667, 0.1667, 0.1493], ["Ga", 0.8333, 0.5, 0.1493], ["Ga", 0.0, 0.8333, 0.1493], ["Ga", 1.0, 0.3333, 0.1493], ["N", 0.0, 0.5, 0.1615], ["N", 0.1667, 0.8333, 0.1615], ["N", 0.0, 0.0, 0.1615], ["N", 0.1667, 0.3333, 0.1615], ["N", 0.3333, 0.6667, 0.1615], ["N", 0.3333, 0.1667, 0.1615], ["N", 0.5, 0.5, 0.1615], ["N", 0.6667, 0.8333, 0.1615], ["N", 0.5, 0.0, 0.1615], ["N", 0.6667, 0.3333, 0.1615], ["N", 0.8333, 0.6667, 0.1615], ["N", 0.8333, 0.1667, 0.1615], ["Ga", 0.0, 0.5, 0.199], ["Ga", 0.1667, 0.8333, 0.199], ["Ga", 0.0, 0.0, 0.199], ["Ga", 0.1667, 0.3333, 0.199], ["Ga", 0.3333, 0.6667, 0.199], ["Ga", 0.3333, 0.1667, 0.199], ["Ga", 0.5, 0.5, 0.199], ["Ga", 0.6667, 0.8333, 0.199], ["Ga", 0.5, 0.0, 0.199], ["Ga", 0.6667, 0.3333, 0.199], ["Ga", 0.8333, 0.6667, 0.199], ["Ga", 0.8333, 0.1667, 0.199], ["N", 0.1667, 0.6667, 0.2113], ["N", 0.3333, 1.0, 0.2113], ["N", 0.1667, 0.1667, 0.2113], ["N", 0.3333, 0.5, 0.2113], ["N", 0.5, 0.8333, 0.2113], ["N", 0.5, 0.3333, 0.2113], ["N", 0.6667, 0.6667, 0.2113], ["N", 0.8333, 1.0, 0.2113], ["N", 0.6667, 0.1667, 0.2113], ["N", 0.8333, 0.5, 0.2113], ["N", 0.0, 0.8333, 0.2113], ["N", 1.0, 0.3333, 0.2113], ["H", 0.3333, 1.0, 0.2308], ["H", 0.1667, 0.1667, 0.2308], ["H", 0.3333, 0.5, 0.2308], ["H", 0.5, 0.8333, 0.2308], ["H", 0.6667, 0.6667, 0.2308], ["H", 0.6667, 0.1667, 0.2308], ["H", 0.8333, 0.5, 0.2308], ["H", 0.0, 0.8333, 0.2308], ["H", 1.0, 0.3333, 0.2308], ["O", 0.1747, 0.8567, 0.576], ["Mg", 0.8579, 0.8111, 0.5864], ["O", 0.3976, 0.9709, 0.8971], ["O", 0.1624, 0.826, 0.9645], ["O", 0.0917, 0.6463, 0.6932], ["O", 0.7747, 0.2343, 0.843], ["Mg", 0.9447, 0.2778, 0.8225], ["O", 0.6662, 0.3488, 0.5732], ["O", 0.1198, 0.067, 0.6211], ["O", 0.5106, 0.9853, 0.5756], ["O", 0.5504, 0.9982, 0.634], ["O", 0.7383, 0.9224, 0.9141], ["O", 0.5399, 0.8148, 0.6866], ["Ba", 0.0858, 0.2231, 0.9344], ["Mg", 0.3691, 0.7431, 0.774], ["Mg", 0.2057, 0.7961, 0.8968], ["O", 0.2535, 0.2943, 0.7932], ["Mg", 0.6541, 0.9955, 0.6656], ["Ba", 0.2021, 0.9659, 0.761], ["O", 0.653, 0.5307, 0.8634], ["O", 0.2675, 0.3268, 0.9694], ["Mg", 0.9978, 0.4757, 0.9229], ["Mg", 0.178, 0.6667, 0.9558], ["O", 0.0466, 0.9163, 0.6704], ["Ba", 0.2505, 0.1875, 0.7045], ["Ba", 0.461, 0.5684, 0.7224], ["Ba", 0.3142, 0.7902, 0.6086], ["Mg", 0.4338, 0.3672, 0.6477], ["Mg", 0.1581, 0.0225, 0.5872], ["O", 0.335, 0.3007, 0.8471], ["O", 0.8324, 0.7732, 0.6224], ["Ba", 0.4695, 0.5253, 0.948], ["Ba", 0.4983, 0.3675, 0.784], ["O", 0.388, 0.113, 0.7996], ["Ba", 0.0741, 0.2615, 0.7606], ["O", 0.3857, 0.1762, 0.6559], ["O", 0.6335, 0.4427, 0.6353], ["Mg", 0.5445, 0.7268, 0.8187], ["O", 0.196, 0.4669, 0.7244], ["Ba", 0.1505, 0.3231, 0.6045], ["O", 0.818, 0.4601, 0.9161], ["Ba", 0.4743, 0.8267, 0.9283], ["O", 0.8345, 0.1475, 0.9604], ["Ba", 0.8976, 0.4828, 0.8658], ["Mg", 0.2257, 0.1259, 0.8148], ["O", 0.0297, 0.1742, 0.8369], ["Mg", 0.4558, 0.4838, 0.8654], ["Ba", 0.626, 0.0777, 0.8049], ["O", 0.9848, 0.9853, 0.9617], ["Ba", 0.2316, 0.5555, 0.6672], ["O", 0.3965, 0.5259, 0.8998], ["Ba", 0.7531, 0.6872, 0.9013], ["Mg", 0.1667, 0.8423, 0.6862], ["O", 0.8842, 0.23, 0.5731], ["Ba", 0.9902, 0.5342, 0.7888], ["Mg", 0.7958, 0.9555, 0.95], ["O", 0.6385, 0.7937, 0.9647], ["O", 0.6092, 0.1196, 0.6854], ["O", 0.9912, 0.4982, 0.962], ["Ba", 0.6092, 0.6818, 0.6546], ["Mg", 0.756, 0.6449, 0.8343], ["O", 0.6406, 0.3576, 0.9653], ["O", 0.5371, 0.7918, 0.7551], ["Mg", 0.4492, 0.0408, 0.6617], ["Ba", 0.8454, 0.1108, 0.8804], ["O", 0.8457, 0.6489, 0.571], ["Ba", 0.7315, 0.012, 0.6009], ["O", 0.2116, 0.4983, 0.5628], ["O", 0.4067, 0.4385, 0.6799], ["O", 0.9858, 0.9933, 0.5724], ["O", 0.1877, 0.6437, 0.9195], ["Mg", 0.2076, 0.0186, 0.6473], ["Ba", 0.512, 0.1805, 0.6053], ["O", 0.0883, 0.5199, 0.6264], ["O", 0.0342, 0.8103, 0.9078], ["Mg", 0.041, 0.9294, 0.8807], ["Mg", 0.1615, 0.1807, 0.8625], ["Ba", 0.9283, 0.4812, 0.5887], ["O", 0.8402, 0.6792, 0.9618], ["O", 0.8878, 0.8336, 0.8537], ["O", 0.0316, 0.0363, 0.7372], ["O", 0.0381, 0.9512, 0.8022], ["Mg", 0.9112, 0.9783, 0.8276], ["Ba", 0.4372, 0.1201, 0.8603], ["Mg", 0.8172, 0.5031, 0.9522], ["O", 0.2634, 0.8767, 0.6516], ["O", 0.3985, 0.5775, 0.8401], ["O", 0.7466, 0.6368, 0.6901], ["Ba", 0.8586, 0.8949, 0.7015], ["O", 0.8166, 0.9891, 0.6557], ["Ba", 0.8984, 0.6208, 0.6535], ["O", 0.0325, 0.3684, 0.8978], ["Mg", 0.1477, 0.6099, 0.7257], ["Mg", 0.2524, 0.3949, 0.8242], ["O", 0.8748, 0.2616, 0.7867], ["Mg", 0.0427, 0.835, 0.8312], ["Mg", 0.9472, 0.9471, 0.6407], ["O", 0.6739, 0.7925, 0.5739], ["O", 0.4649, 0.3363, 0.7341], ["O", 0.3995, 0.7809, 0.8094], ["Ba", 0.4985, 0.9526, 0.7213], ["O", 0.3232, 0.1923, 0.5743], ["O", 0.2005, 0.7161, 0.7571], ["Ba", 0.6304, 0.1827, 0.9339], ["O", 0.1884, 0.6686, 0.8674], ["O", 0.7241, 0.9166, 0.8146], ["Ba", 0.6204, 0.3658, 0.6961], ["O", 0.1166, 0.4675, 0.8202], ["Mg", 0.2687, 0.6498, 0.8359], ["Ba", 0.778, 0.8331, 0.7742], ["Mg", 0.0182, 0.8382, 0.9462], ["O", 0.6439, 0.631, 0.8035], ["O", 0.497, 0.9981, 0.9634], ["O", 0.2877, 0.9761, 0.7112], ["O", 0.1773, 0.0041, 0.8508], ["O", 0.0656, 0.1023, 0.8929], ["O", 0.3279, 0.6377, 0.9659], ["Ba", 0.5851, 0.5248, 0.5928], ["O", 0.38, 0.4723, 0.624], ["Mg", 0.224, 0.5406, 0.8918], ["O", 0.9258, 0.6378, 0.8237]]}, "structure_after_r2scan": {"lattice_angstrom": [[9.567, 5.524, 0.0], [-9.567, 5.524, 0.0], [0.0, 0.0, 52.198]], "sites_fractional": [["Ga", 0.0027, 0.5008, 0.5283], ["Ga", 0.1691, 0.8386, 0.5407], ["Ga", 0.9967, 0.0039, 0.5382], ["Ga", 0.1718, 0.3534, 0.5363], ["Ga", 0.3206, 0.6472, 0.5382], ["Ga", 0.3316, 0.171, 0.5397], ["Ga", 0.507, 0.501, 0.5284], ["Ga", 0.6636, 0.8291, 0.5401], ["Ga", 0.4992, 0.9972, 0.542], ["Ga", 0.6669, 0.3306, 0.54], ["Ga", 0.8406, 0.6685, 0.5383], ["Ga", 0.8381, 0.1743, 0.5402], ["N", 0.1688, 0.6725, 0.5252], ["N", 0.3355, 0.0042, 0.527], ["N", 0.1657, 0.1767, 0.5266], ["N", 0.3425, 0.5018, 0.5219], ["N", 0.4917, 0.8234, 0.528], ["N", 0.5017, 0.3306, 0.5253], ["N", 0.674, 0.6693, 0.5247], ["N", 0.8278, 0.001, 0.5265], ["N", 0.6666, 0.165, 0.5268], ["N", 0.8325, 0.4982, 0.5249], ["N", 0.0041, 0.838, 0.5256], ["N", 0.0005, 0.3334, 0.523], ["Ga", 0.1701, 0.6716, 0.4872], ["Ga", 0.3345, 0.0005, 0.4894], ["Ga", 0.1665, 0.1675, 0.4887], ["Ga", 0.3327, 0.5003, 0.4856], ["Ga", 0.4994, 0.8329, 0.4896], ["Ga", 0.4997, 0.3292, 0.4874], ["Ga", 0.6706, 0.6708, 0.4871], ["Ga", 0.8325, 0.0005, 0.489], ["Ga", 0.6664, 0.1654, 0.4894], ["Ga", 0.83, 0.4995, 0.4873], ["Ga", 0.0017, 0.8346, 0.4886], ["Ga", 0.999, 0.3298, 0.4862], ["N", 0.0, 0.5, 0.4755], ["N", 0.1667, 0.8333, 0.4755], ["N", 0.0, 0.0, 0.4755], ["N", 0.1667, 0.3333, 0.4755], ["N", 0.3333, 0.6667, 0.4755], ["N", 0.3333, 0.1667, 0.4755], ["N", 0.5, 0.5, 0.4755], ["N", 0.6667, 0.8333, 0.4755], ["N", 0.5, 0.0, 0.4755], ["N", 0.6667, 0.3333, 0.4755], ["N", 0.8333, 0.6667, 0.4755], ["N", 0.8333, 0.1667, 0.4755], ["Ga", 0.0, 0.5, 0.438], ["Ga", 0.1667, 0.8333, 0.438], ["Ga", 0.0, 0.0, 0.438], ["Ga", 0.1667, 0.3333, 0.438], ["Ga", 0.3333, 0.6667, 0.438], ["Ga", 0.3333, 0.1667, 0.438], ["Ga", 0.5, 0.5, 0.438], ["Ga", 0.6667, 0.8333, 0.438], ["Ga", 0.5, 0.0, 0.438], ["Ga", 0.6667, 0.3333, 0.438], ["Ga", 0.8333, 0.6667, 0.438], ["Ga", 0.8333, 0.1667, 0.438], ["N", 0.1667, 0.6667, 0.4257], ["N", 0.3333, 1.0, 0.4257], ["N", 0.1667, 0.1667, 0.4257], ["N", 0.3333, 0.5, 0.4257], ["N", 0.5, 0.8333, 0.4257], ["N", 0.5, 0.3333, 0.4257], ["N", 0.6667, 0.6667, 0.4257], ["N", 0.8333, 1.0, 0.4257], ["N", 0.6667, 0.1667, 0.4257], ["N", 0.8333, 0.5, 0.4257], ["N", 0.0, 0.8333, 0.4257], ["N", 1.0, 0.3333, 0.4257], ["Ga", 0.1667, 0.6667, 0.3883], ["Ga", 0.3333, 1.0, 0.3883], ["Ga", 0.1667, 0.1667, 0.3883], ["Ga", 0.3333, 0.5, 0.3883], ["Ga", 0.5, 0.8333, 0.3883], ["Ga", 0.5, 0.3333, 0.3883], ["Ga", 0.6667, 0.6667, 0.3883], ["Ga", 0.8333, 1.0, 0.3883], ["Ga", 0.6667, 0.1667, 0.3883], ["Ga", 0.8333, 0.5, 0.3883], ["Ga", 0.0, 0.8333, 0.3883], ["Ga", 1.0, 0.3333, 0.3883], ["N", 0.0, 0.5, 0.376], ["N", 0.1667, 0.8333, 0.376], ["N", 0.0, 0.0, 0.376], ["N", 0.1667, 0.3333, 0.376], ["N", 0.3333, 0.6667, 0.376], ["N", 0.3333, 0.1667, 0.376], ["N", 0.5, 0.5, 0.376], ["N", 0.6667, 0.8333, 0.376], ["N", 0.5, 0.0, 0.376], ["N", 0.6667, 0.3333, 0.376], ["N", 0.8333, 0.6667, 0.376], ["N", 0.8333, 0.1667, 0.376], ["Ga", 0.0, 0.5, 0.3385], ["Ga", 0.1667, 0.8333, 0.3385], ["Ga", 0.0, 0.0, 0.3385], ["Ga", 0.1667, 0.3333, 0.3385], ["Ga", 0.3333, 0.6667, 0.3385], ["Ga", 0.3333, 0.1667, 0.3385], ["Ga", 0.5, 0.5, 0.3385], ["Ga", 0.6667, 0.8333, 0.3385], ["Ga", 0.5, 0.0, 0.3385], ["Ga", 0.6667, 0.3333, 0.3385], ["Ga", 0.8333, 0.6667, 0.3385], ["Ga", 0.8333, 0.1667, 0.3385], ["N", 0.1667, 0.6667, 0.3262], ["N", 0.3333, 1.0, 0.3262], ["N", 0.1667, 0.1667, 0.3262], ["N", 0.3333, 0.5, 0.3262], ["N", 0.5, 0.8333, 0.3262], ["N", 0.5, 0.3333, 0.3262], ["N", 0.6667, 0.6667, 0.3262], ["N", 0.8333, 1.0, 0.3262], ["N", 0.6667, 0.1667, 0.3262], ["N", 0.8333, 0.5, 0.3262], ["N", 0.0, 0.8333, 0.3262], ["N", 1.0, 0.3333, 0.3262], ["H", 0.3333, 1.0, 0.3067], ["H", 0.1667, 0.1667, 0.3067], ["H", 0.3333, 0.5, 0.3067], ["H", 0.5, 0.8333, 0.3067], ["H", 0.6667, 0.6667, 0.3067], ["H", 0.6667, 0.1667, 0.3067], ["H", 0.8333, 0.5, 0.3067], ["H", 0.0, 0.8333, 0.3067], ["H", 1.0, 0.3333, 0.3067], ["Ga", 0.9998, 0.4962, 0.9986], ["Ga", 0.1682, 0.8386, 0.9997], ["Ga", 0.9928, 0.9937, 0.9984], ["Ga", 0.1811, 0.3288, 0.0012], ["Ga", 0.3363, 0.6647, 0.0007], ["Ga", 0.3252, 0.1789, 0.9999], ["Ga", 0.5007, 0.4965, 0.01], ["Ga", 0.6572, 0.8273, 0.9991], ["Ga", 0.4986, 0.0001, 0.9976], ["Ga", 0.6618, 0.3319, 0.9996], ["Ga", 0.8353, 0.6692, 0.9979], ["Ga", 0.8336, 0.1637, 0.9958], ["N", 0.1665, 0.6659, 0.0115], ["N", 0.3345, 0.0103, 0.0107], ["N", 0.1536, 0.1544, 0.0141], ["N", 0.3344, 0.4994, 0.0146], ["N", 0.4967, 0.8337, 0.0127], ["N", 0.4975, 0.3283, 0.0143], ["N", 0.6688, 0.6655, 0.0126], ["N", 0.8273, 0.9957, 0.011], ["N", 0.6699, 0.1682, 0.0107], ["N", 0.8337, 0.4997, 0.0112], ["N", 0.9979, 0.832, 0.012], ["N", 0.0068, 0.3309, 0.0097], ["Ga", 0.166, 0.6666, 0.049], ["Ga", 0.3341, 0.0014, 0.0486], ["Ga", 0.1644, 0.1639, 0.0504], ["Ga", 0.3308, 0.5003, 0.0515], ["Ga", 0.5, 0.8342, 0.0494], ["Ga", 0.5, 0.3294, 0.0513], ["Ga", 0.6709, 0.6704, 0.0504], ["Ga", 0.8333, 0.0006, 0.0484], ["Ga", 0.6677, 0.1661, 0.0484], ["Ga", 0.8338, 0.5006, 0.0488], ["Ga", 0.0, 0.8339, 0.0491], ["Ga", 0.9998, 0.3322, 0.0483], ["N", 0.0, 0.5, 0.062], ["N", 0.1667, 0.8333, 0.062], ["N", 0.0, 0.0, 0.062], ["N", 0.1667, 0.3333, 0.062], ["N", 0.3333, 0.6667, 0.062], ["N", 0.3333, 0.1667, 0.062], ["N", 0.5, 0.5, 0.062], ["N", 0.6667, 0.8333, 0.062], ["N", 0.5, 0.0, 0.062], ["N", 0.6667, 0.3333, 0.062], ["N", 0.8333, 0.6667, 0.062], ["N", 0.8333, 0.1667, 0.062], ["Ga", 0.0, 0.5, 0.0995], ["Ga", 0.1667, 0.8333, 0.0995], ["Ga", 0.0, 0.0, 0.0995], ["Ga", 0.1667, 0.3333, 0.0995], ["Ga", 0.3333, 0.6667, 0.0995], ["Ga", 0.3333, 0.1667, 0.0995], ["Ga", 0.5, 0.5, 0.0995], ["Ga", 0.6667, 0.8333, 0.0995], ["Ga", 0.5, 0.0, 0.0995], ["Ga", 0.6667, 0.3333, 0.0995], ["Ga", 0.8333, 0.6667, 0.0995], ["Ga", 0.8333, 0.1667, 0.0995], ["N", 0.1667, 0.6667, 0.1118], ["N", 0.3333, 1.0, 0.1118], ["N", 0.1667, 0.1667, 0.1118], ["N", 0.3333, 0.5, 0.1118], ["N", 0.5, 0.8333, 0.1118], ["N", 0.5, 0.3333, 0.1118], ["N", 0.6667, 0.6667, 0.1118], ["N", 0.8333, 1.0, 0.1118], ["N", 0.6667, 0.1667, 0.1118], ["N", 0.8333, 0.5, 0.1118], ["N", 0.0, 0.8333, 0.1118], ["N", 1.0, 0.3333, 0.1118], ["Ga", 0.1667, 0.6667, 0.1493], ["Ga", 0.3333, 1.0, 0.1493], ["Ga", 0.1667, 0.1667, 0.1493], ["Ga", 0.3333, 0.5, 0.1493], ["Ga", 0.5, 0.8333, 0.1493], ["Ga", 0.5, 0.3333, 0.1493], ["Ga", 0.6667, 0.6667, 0.1493], ["Ga", 0.8333, 1.0, 0.1493], ["Ga", 0.6667, 0.1667, 0.1493], ["Ga", 0.8333, 0.5, 0.1493], ["Ga", 0.0, 0.8333, 0.1493], ["Ga", 1.0, 0.3333, 0.1493], ["N", 0.0, 0.5, 0.1615], ["N", 0.1667, 0.8333, 0.1615], ["N", 0.0, 0.0, 0.1615], ["N", 0.1667, 0.3333, 0.1615], ["N", 0.3333, 0.6667, 0.1615], ["N", 0.3333, 0.1667, 0.1615], ["N", 0.5, 0.5, 0.1615], ["N", 0.6667, 0.8333, 0.1615], ["N", 0.5, 0.0, 0.1615], ["N", 0.6667, 0.3333, 0.1615], ["N", 0.8333, 0.6667, 0.1615], ["N", 0.8333, 0.1667, 0.1615], ["Ga", 0.0, 0.5, 0.199], ["Ga", 0.1667, 0.8333, 0.199], ["Ga", 0.0, 0.0, 0.199], ["Ga", 0.1667, 0.3333, 0.199], ["Ga", 0.3333, 0.6667, 0.199], ["Ga", 0.3333, 0.1667, 0.199], ["Ga", 0.5, 0.5, 0.199], ["Ga", 0.6667, 0.8333, 0.199], ["Ga", 0.5, 0.0, 0.199], ["Ga", 0.6667, 0.3333, 0.199], ["Ga", 0.8333, 0.6667, 0.199], ["Ga", 0.8333, 0.1667, 0.199], ["N", 0.1667, 0.6667, 0.2113], ["N", 0.3333, 1.0, 0.2113], ["N", 0.1667, 0.1667, 0.2113], ["N", 0.3333, 0.5, 0.2113], ["N", 0.5, 0.8333, 0.2113], ["N", 0.5, 0.3333, 0.2113], ["N", 0.6667, 0.6667, 0.2113], ["N", 0.8333, 1.0, 0.2113], ["N", 0.6667, 0.1667, 0.2113], ["N", 0.8333, 0.5, 0.2113], ["N", 0.0, 0.8333, 0.2113], ["N", 1.0, 0.3333, 0.2113], ["H", 0.3333, 1.0, 0.2308], ["H", 0.1667, 0.1667, 0.2308], ["H", 0.3333, 0.5, 0.2308], ["H", 0.5, 0.8333, 0.2308], ["H", 0.6667, 0.6667, 0.2308], ["H", 0.6667, 0.1667, 0.2308], ["H", 0.8333, 0.5, 0.2308], ["H", 0.0, 0.8333, 0.2308], ["H", 1.0, 0.3333, 0.2308], ["O", 0.1738, 0.8392, 0.5759], ["Mg", 0.8515, 0.8183, 0.5877], ["O", 0.4032, 0.9775, 0.8986], ["O", 0.1637, 0.8273, 0.9651], ["O", 0.0964, 0.6467, 0.6943], ["O", 0.7716, 0.2371, 0.8448], ["Mg", 0.9391, 0.2734, 0.824], ["O", 0.6683, 0.3542, 0.5742], ["O", 0.1353, 0.0571, 0.621], ["O", 0.5118, 0.9926, 0.5765], ["O", 0.5761, 0.0252, 0.6368], ["O", 0.7396, 0.9197, 0.9144], ["O", 0.6209, 0.88, 0.6908], ["Ba", 0.1017, 0.2304, 0.9363], ["Mg", 0.361, 0.7446, 0.7759], ["Mg", 0.2099, 0.8015, 0.8977], ["O", 0.2515, 0.296, 0.7958], ["Mg", 0.7029, 0.0502, 0.6671], ["Ba", 0.195, 0.958, 0.7645], ["O", 0.651, 0.5285, 0.8645], ["O", 0.2954, 0.3002, 0.9744], ["Mg", 0.0021, 0.478, 0.9236], ["Mg", 0.1823, 0.6695, 0.9565], ["O", 0.056, 0.9207, 0.6713], ["Ba", 0.2664, 0.1894, 0.7087], ["Ba", 0.4655, 0.5807, 0.7238], ["Ba", 0.3053, 0.7791, 0.6136], ["Mg", 0.427, 0.3756, 0.6491], ["Mg", 0.1604, 0.0041, 0.5871], ["O", 0.332, 0.3047, 0.8498], ["O", 0.8195, 0.7995, 0.6242], ["Ba", 0.4826, 0.5289, 0.9493], ["Ba", 0.498, 0.3706, 0.7863], ["O", 0.3847, 0.1138, 0.8028], ["Ba", 0.0759, 0.2666, 0.7624], ["O", 0.3934, 0.1905, 0.6601], ["O", 0.6289, 0.4611, 0.638], ["Mg", 0.5389, 0.7259, 0.8208], ["O", 0.1951, 0.4694, 0.725], ["Ba", 0.1462, 0.2881, 0.601], ["O", 0.8181, 0.453, 0.9167], ["Ba", 0.4778, 0.8233, 0.9274], ["O", 0.8409, 0.1504, 0.9606], ["Ba", 0.9004, 0.4866, 0.8664], ["Mg", 0.2211, 0.1266, 0.8169], ["O", 0.0212, 0.172, 0.8404], ["Mg", 0.4561, 0.4873, 0.8672], ["Ba", 0.6169, 0.0722, 0.8074], ["O", 0.9878, 0.987, 0.9625], ["Ba", 0.1608, 0.4773, 0.6713], ["O", 0.4039, 0.5322, 0.9024], ["Ba", 0.7562, 0.6924, 0.9014], ["Mg", 0.1831, 0.846, 0.6877], ["O", 0.8882, 0.229, 0.5733], ["Ba", 0.9748, 0.5253, 0.7902], ["Mg", 0.7994, 0.9578, 0.9502], ["O", 0.6407, 0.7944, 0.965], ["O", 0.6359, 0.1589, 0.6868], ["O", 0.9937, 0.5018, 0.9626], ["Ba", 0.5991, 0.6989, 0.6578], ["Mg", 0.754, 0.6457, 0.8355], ["O", 0.6379, 0.3574, 0.9657], ["O", 0.5291, 0.7995, 0.7566], ["Mg", 0.4705, 0.0609, 0.6642], ["Ba", 0.848, 0.1205, 0.8828], ["O", 0.8456, 0.6569, 0.5728], ["Ba", 0.7322, 0.017, 0.6024], ["O", 0.2081, 0.496, 0.5629], ["O", 0.3977, 0.4568, 0.6802], ["O", 0.9929, 0.9952, 0.5731], ["O", 0.1924, 0.6483, 0.9205], ["Mg", 0.2217, 0.0272, 0.6498], ["Ba", 0.5121, 0.1817, 0.6062], ["O", 0.0724, 0.5531, 0.6288], ["O", 0.0356, 0.8093, 0.9091], ["Mg", 0.0431, 0.9324, 0.8828], ["Mg", 0.1588, 0.1829, 0.8649], ["Ba", 0.9417, 0.4905, 0.5883], ["O", 0.8398, 0.6772, 0.9622], ["O", 0.8871, 0.8327, 0.8563], ["O", 0.0427, 0.043, 0.74], ["O", 0.0327, 0.9527, 0.8048], ["Mg", 0.9056, 0.9766, 0.8304], ["Ba", 0.4422, 0.135, 0.8612], ["Mg", 0.8166, 0.5005, 0.9524], ["O", 0.2874, 0.8953, 0.6542], ["O", 0.3929, 0.5798, 0.8429], ["O", 0.7463, 0.657, 0.6899], ["Ba", 0.8723, 0.9146, 0.7026], ["O", 0.8758, 0.0684, 0.6546], ["Ba", 0.9032, 0.6422, 0.6534], ["O", 0.044, 0.3703, 0.9], ["Mg", 0.1531, 0.6173, 0.7273], ["Mg", 0.2502, 0.398, 0.8265], ["O", 0.8672, 0.2499, 0.7881], ["Mg", 0.0427, 0.8374, 0.8332], ["Mg", 0.9612, 0.9674, 0.6418], ["O", 0.6711, 0.7971, 0.5742], ["O", 0.4777, 0.3591, 0.7357], ["O", 0.3961, 0.7821, 0.8111], ["Ba", 0.5363, 0.9873, 0.724], ["O", 0.3187, 0.1833, 0.5744], ["O", 0.1842, 0.7053, 0.7606], ["Ba", 0.6207, 0.1793, 0.9334], ["O", 0.1871, 0.6701, 0.8689], ["O", 0.7177, 0.9141, 0.8178], ["Ba", 0.6273, 0.389, 0.6948], ["O", 0.11, 0.4652, 0.8217], ["Mg", 0.2622, 0.6504, 0.837], ["Ba", 0.7726, 0.841, 0.7763], ["Mg", 0.0187, 0.8378, 0.9469], ["O", 0.64, 0.6324, 0.8051], ["O", 0.5008, 0.9933, 0.9635], ["O", 0.303, 0.9757, 0.714], ["O", 0.1771, 0.0083, 0.8531], ["O", 0.0694, 0.1046, 0.8962], ["O", 0.3239, 0.6241, 0.9666], ["Ba", 0.5838, 0.5293, 0.595], ["O", 0.3598, 0.4545, 0.6227], ["Mg", 0.2294, 0.5449, 0.8927], ["O", 0.9255, 0.6398, 0.8254]]}, "definitions": "The barrier for holes is the channel's valence edge less the insulator's, and that for electrons is the insulator's conduction edge less the channel's. By our own rule, the glass's valence edge passes over one filled level for every 20 anions, which in oxides usually puts it 0.2 to 0.7 eV under the highest, and with nitrogen can put it further. Its conduction edge passes over up to as many empty levels that are spread over fewer than ten atoms.", "run_times": ["r²SCAN and HSE06 on the channel's crystal (4 atoms): 11 s on 16 vCPUs (Intel Xeon).", "melt, quench and vibrations of the glass with PET-MAD, 6 runs (108 atoms): 1,715 to 1,792 s each on 4 vCPUs (AMD EPYC).", "r²SCAN relaxation of the glass in the DFT code, 6 runs (108 atoms): 270 to 748 s each on 16 vCPUs (AMD EPYC, Intel Xeon).", "levels of the glass in the DFT code, once with HSE06 and twice with dielectric-dependent PBE0, 6 runs (108 atoms): 452 to 704 s each on 16 vCPUs (AMD EPYC, Intel Xeon).", "melt and quench of the insulator on the channel with PET-MAD, 10 runs (289 atoms): 1,244 to 2,192 s each on 16 vCPUs (AMD EPYC).", "r²SCAN relaxation of the stack in the DFT code, 10 runs (379 atoms): 431 to 1,512 s each on 16 vCPUs (AMD EPYC, Intel Xeon)."]}